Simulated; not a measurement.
{"formula": "KCaPrCl6", "space_group": "P-31c", "property": "Bader charges", "method": {"name": "r²SCAN+rVV10, with Bader's analysis of the density", "program": "our DFT code", "known_error": "In our tests on ten compounds of lanthanides with 4f in the core, our DFT code's charge on the lanthanide was 0.03 to 0.08 e higher than VASP's, and no other element's differed by more."}, "notes": ["A Bader charge is not an oxidation state: in a salt it's usually smaller, and in an alloy it also counts how the atoms share the space.", "Our own script averages the atoms' charges, and gives any maximum of the density on a bond between two like atoms of a non-metal or metalloid to those atoms.", "The remaining notes are on the crystal's structure and ground state.", "Pr is calculated as trivalent, with its 4f electrons held in the core, so their moment and levels are left out. Its PAW file is pslibrary's, regenerated with an added f projector that was set by agreement with VASP.", "The gap in r²SCAN+rVV10 is usually too narrow, but the 4f levels that are left out, above all Pr's and Tb's, can really lie inside a wide gap, and make the real one narrower still."], "values": {"mean_charges_e": {"K": 0.88, "Ca": 1.6, "Pr": 2.18, "Cl": -0.78}, "mean_basin_volumes_Å3": {"K": 21.9, "Ca": 13.1, "Pr": 19.5, "Cl": 37.2}}, "structure": {"cell": {"a": 7.191, "c": 12.736}, "sites": [["K", "2b", 0, 0, 0], ["Ca", "2c", "1/3", "2/3", 0.25], ["Pr", "2d", "2/3", "1/3", 0.25], ["Cl", "12i", 0.0043, 0.3673, 0.1307]], "relaxed_in": "r²SCAN+rVV10", "starting_structure": "a calculated one from the Alexandria database"}, "ground_state": {"method": "r²SCAN+rVV10", "program": "our DFT code", "energy_above_hull_meV_per_atom": 68, "magnetic_order_without_4f_moments": "none"}, "notes_on_the_results": {"notes": ["The basins leave out 3% of the cell, where the density is under 0.001 electrons per bohr³."]}, "run_times": {"this_property": ["Our DFT code, r²SCAN+rVV10 single point with Bader charges (18 atoms, 75 k-points): 17 s on 16 vCPUs (Intel Xeon)."]}}